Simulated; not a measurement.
{"formula": "Mo2Ir3Zn", "space_group": "P4/mmm", "property": "electric field gradients and quadrupole couplings", "method": {"name": "r²SCAN", "program": "dft", "known_error": "These runs use's own PAW data, which differ from the ground state's."}, "notes": ["The gradients are for atoms at rest. Vzz is the tensor's principal value of largest size. A coupling is the size of eQVzz/h, for the isotope's tabulated quadrupole moment Q (Stone, IAEA, INDC(NDS)-0833, 2021). A site's number counts its element's sites in the structure's order.", "Spin–orbit coupling is left out, which can move the gradients at and beside Ir. In our tests it moved some heavy elements' by next to nothing, and Bi's in Bi₂Se₃ by over half."], "caution": "Some of these results are doubtful; see the notes after them.", "structure": {"cell": {"a": 2.795, "c": 11.06}, "sites": [["Mo", "2g", 0, 0, 0.175], ["Ir", "1c", 0.5, 0.5, 0], ["Ir", "2h", 0.5, 0.5, 0.3387], ["Zn", "1b", 0, 0, 0.5]], "relaxed_in": "r²SCAN", "starting_structure": "a calculated one from the Alexandria database"}, "values": {"sites": {"Mo": {"Vzz_1e21_V_per_m2": 1.52, "asymmetry": 0.0, "isotope": "95Mo", "quadrupole_coupling_size_MHz": 0.808, "highest_NQR_line_MHz": 0.242}, "Ir1": {"Vzz_1e21_V_per_m2": 1.35, "asymmetry": 0.0, "Vzz_axis": "along c", "isotope": "191Ir", "quadrupole_coupling_size_MHz": 26.7, "highest_NQR_line_MHz": 13.3}, "Ir2": {"Vzz_1e21_V_per_m2": 15.7, "asymmetry": 0.0, "Vzz_axis": "along c", "isotope": "191Ir", "quadrupole_coupling_size_MHz": 310, "highest_NQR_line_MHz": 155}, "Zn": {"Vzz_1e21_V_per_m2": -0.19, "asymmetry": 0.0, "isotope": "67Zn", "quadrupole_coupling_size_MHz": 0.575, "highest_NQR_line_MHz": 0.172}}}, "ground_state": {"method": "r²SCAN", "program": "dft", "energy_above_hull_meV_per_atom": 13, "magnetic_order": "none"}, "notes_on_the_results": {"notes": ["By Löwdin's projections in the DFT code, Ir1's d orbitals hold 7.87 electrons, and dxy + dx²−y² − (dxz + dyz)/2 − dz² is −0.01, with z along the axis of Vzz; Ir2's d orbitals hold 8.08 electrons, and dxy + dx²−y² − (dxz + dyz)/2 − dz² is −0.03, with z along the axis of Vzz. These counts move charge from anions to cations, so they compare only between sites with like neighbours, and to about 0.03 electron. A positive imbalance makes Vzz more positive, but uneven p orbitals, which aren't counted, often outweigh it.", "The gradient at Ir1 and Ir2 is less sure than the known error says.", "At Mo and Zn, a coarser mesh of k-points may change the gradient by up to a quarter, or by 0.04 × 10²¹ V/m² where it is small."]}, "run_times": {"this_property": ["r²SCAN single point with electric field gradients (6 atoms, 4,410 k-points): 71 s on 4 vCPUs (Intel Xeon).", "r²SCAN single point with electric field gradients on a coarser k-mesh as a check (6 atoms, 2,048 k-points): 58 s on 4 vCPUs (Intel Xeon).", "r²SCAN single point (6 atoms, 972 k-points): 18 s on 4 vCPUs (AMD EPYC).", "Together these used 9.8 vCPU-minutes."]}}